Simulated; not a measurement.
{"formula": "Y4ScCu5", "space_group": "P4/mmm", "property": "Bader charges", "method": {"name": "r²SCAN, with Bader's analysis of the density", "program": "our DFT code", "known_error": "In our tests on over 100 crystals, our DFT code's and VASP's mean charges of an element differed by 0.01 e in the median, and by about 0.3 e at most, in perchlorates, where our DFT code's match a calculation with all the electrons."}, "notes": ["A Bader charge is not an oxidation state: in a salt it's usually smaller, and in an alloy it also counts how the atoms share the space.", "Our own script averages the atoms' charges, and gives any maximum of the density on a bond between two like atoms of a non-metal or metalloid to those atoms.", "Electrons between the atoms, as in an electride, count as an atom's unless the density has a maximum there."], "structure": {"cell": {"a": 3.419, "c": 17.091}, "sites": [["Y", "2g", 0, 0, 0.1929], ["Y", "2g", 0, 0, 0.3977], ["Sc", "1a", 0, 0, 0], ["Cu", "1d", 0.5, 0.5, 0.5], ["Cu", "2h", 0.5, 0.5, 0.0838], ["Cu", "2h", 0.5, 0.5, 0.296]], "relaxed_in": "r²SCAN", "starting_structure": "a calculated one from the Alexandria database"}, "values": {"mean_charges_e": {"Y": 1.5, "Sc": 1.49, "Cu": -1.5}, "mean_basin_volumes_Å3": {"Y": 16.7, "Sc": 12.0, "Cu": 24.2}}, "ground_state": {"method": "r²SCAN", "program": "our DFT code", "energy_above_hull_meV_per_atom": 24, "magnetic_order": "none"}, "run_times": {"this_property": ["Our DFT code, r²SCAN single point with Bader charges (10 atoms, 400 k-points): 29 s on 4 vCPUs (AMD EPYC)."]}}